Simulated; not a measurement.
{"material": "KTaO₃/LaAl₀.₂₅Sc₀.₇₅O₃ on KTaO₃(001)", "family": "junctions of perovskite oxides", "design": {"substrate": "KTaO3", "face": "001", "first": "KTaO3", "second": "LaAl0.25Sc0.75O3"}, "junction": "KTaO₃/LaAl₀.₂₅Sc₀.₇₅O₃ on KTaO₃(001)", "structure": "perovskite", "substrate": "KTaO₃", "face": "(001)", "method": {"program": "dft", "version": "0.2.0 for most permittivities and relaxations of superlattices", "settings": "PAW at 520 eV. Each layer is relaxed in r²SCAN as a strained bulk crystal. Its band edges are those of a dielectric-dependent hybrid, which is PBE0 with its share of exact exchange set once to the inverse of the layer's electronic permittivity in r²SCAN. r²SCAN adds the shifts from a finer k-mesh and from spin–orbit coupling. The potentials at the atoms of an r²SCAN superlattice line up the two layers, whose middles are held while the interfaces relax, and the barriers are the mean of its two interfaces'."}, "check_against_measurements": {"summary": "The barrier for holes was compared with five measured junctions (Schafranek et al., 2011; Treske et al., 2015; Baniecki et al., 2017; Kim et al., 2019; Hoffmann et al., 2026), which are too few for a verdict. Two of the five are photoemission values that their authors think 0.3 and 0.4 eV too small, and two more junctions were left out since laboratories disagree. Its mean error was 0.58 eV in a value, more than the measured values' mean size of 0.34 eV, and 0.43 eV in a change between two junctions, which beats predicting no change (0.73 eV) only through one of the five. Two barriers calculated as 1.1 eV were measured as 0.16 and 0.30 eV, and one calculated as −0.54 eV as 0.15 eV. HSE06, which hadn't been chosen beforehand, did better on the same five, with 0.37 eV in a value and 0.16 eV in a change. The barrier for electrons did worse than predicting no change, with a mean error of 1.2 eV on six junctions, whose values were derived from valence offsets and gaps, or from tunnelling fits that their authors call underestimates (Kim et al., 2017 and 2019; Cho et al., 2021). Alloys and the gaps are unchecked.", "properties": {"barrier for holes": {"bar": "missed, with too few cases, an error in a change of 0.43 eV, against a bar of 0.35 and 0.73 for predicting no change, and an error in a value of 0.58 eV, against a bar of 0.17", "least_change_taken_as_resolved": "0.75 eV"}}, "failed": {"barrier for electrons": "an error in a change of 0.83 eV, against a bar of 0.13 and 0.27 for predicting no change"}}, "warnings": "An alloy is one small ordered cell, the interfaces are undoped, and the atoms don't vibrate. Whether a layer could be grown, or would relax its strain, separate or take another structure, is untested. Each bulk layer keeps a centre of inversion, so a ferroelectric is calculated unpolarised. The superlattice's free planes can polarise. In five junctions with a titanate, barring their moves in the plane changed the r²SCAN line-up by up to 0.05 eV. Relaxed in the DFT code's r²SCAN, eleven alloys' lattice constants lay from 0.1% below to 0.8% above the interpolated ones, so an alloy's strains can be out by that much. Two B cations in equal amounts are in rock-salt order, whose gap may be far from a random alloy's. The layers share an AO plane at one interface and a BO₂ plane at the other, and the barriers are the mean of the two. Those planes leave no charge even where the cations' valences differ, so any electron gas is left out.", "definitions": "The barrier for electrons is the second layer's conduction edge less the first's, and that for holes is the first's valence edge less the second's. Of the four methods, the last is the result, and the only one that the check against measurements speaks of. The substrate only sets the lattice in the plane. Strain is positive under tension, against a lattice that in an alloy is interpolated linearly between calculated ones.", "barriers_from_the_first_layer_into_the_second_eV": {"r²SCAN": {"electrons": 2.087, "holes": -0.174}, "HSE06": {"electrons": 2.439, "holes": -0.16}, "dielectric-dependent hybrid": {"electrons": 2.441, "holes": -0.079}, "that hybrid with spin–orbit coupling": {"electrons": 2.595, "holes": -0.087}}, "calculated_alignment": "between straddling and staggered, as one barrier is under 0.1 eV", "layers": [{"material": "KTaO₃", "is_an_ordered_model_of_an_alloy": false, "strains_along_the_cell_vectors_in_the_plane_percent": [0.0, 0.0], "principal_strains_in_the_plane_percent": [0.0, 0.0], "strain_along_the_growth_percent": -0.0, "mean_bonds_A": {"Ta–O": 1.995}, "mean_B_O_B_angles_degrees": {"in the plane": 180.0, "across the plane": 180.0}, "electronic_permittivity_r2scan": 4.91, "share_of_exact_exchange": 0.204, "orbitals_of_the_edges_r2scan": {"valence": {"O 2p": 1.0}, "conduction": {"Ta 5d": 1.0}}, "gap_eV": {"r²SCAN": 2.626, "HSE06": 3.579, "dielectric-dependent hybrid": 3.922, "that hybrid with spin–orbit coupling": 3.775}, "structure_before_relaxing_A": {"symbols": ["O", "O", "O", "O", "O", "O", "O", "O", "O", "O", "O", "O", "Ta", "Ta", "Ta", "Ta", "K", "K", "K", "K"], "cell": [[5.643, 0.0, 0.0], [0.0, 5.643, 0.0], [0.0, 0.0, 7.98]], "positions": [[1.269675, 1.551825, -0.19951], [4.091175, 1.269675, 0.19951], [1.551825, 4.373325, -0.19951], [4.373325, 4.091175, 0.19951], [0.282136, 0.0, 1.995], [2.539364, 2.8215, 1.995], [1.269675, 1.551825, 4.18951], [4.091175, 1.269675, 3.79049], [1.551825, 4.373325, 4.18951], [4.373325, 4.091175, 3.79049], [-0.282136, 0.0, 5.985], [3.103636, 2.8215, 5.985], [0.0, 0.0, 0.0], [2.8215, 2.8215, 0.0], [0.0, 0.0, 3.99], [2.8215, 2.8215, 3.99], [2.8215, 0.0, 1.995], [0.0, 2.8215, 1.995], [2.8215, 0.0, 5.985], [0.0, 2.8215, 5.985]]}, "structure_after_relaxing_A": {"symbols": ["O", "O", "O", "O", "O", "O", "O", "O", "O", "O", "O", "O", "Ta", "Ta", "Ta", "Ta", "K", "K", "K", "K"], "cell": [[5.643, 0.0, 0.0], [0.0, 5.643, 0.0], [0.0, 0.0, 7.979833]], "positions": [[1.410542, 1.410984, 7.979311], [4.232042, 1.410516, 0.000522], [1.410958, 4.232484, 7.979311], [4.232458, 4.232016, 0.000522], [0.000791, -5.2e-05, 1.994958], [2.820709, 2.821448, 1.994958], [1.410542, 1.410984, 3.990439], [4.232042, 1.410516, 3.989395], [1.410958, 4.232484, 3.990439], [4.232458, 4.232016, 3.989395], [5.642209, 5.2e-05, 5.984875], [2.822291, 2.821552, 5.984875], [0.0, -0.0, 0.0], [2.8215, 2.8215, 0.0], [0.0, -0.0, 3.989917], [2.8215, 2.8215, 3.989917], [2.821659, -0.000217, 1.994958], [-0.000159, 2.821283, 1.994958], [2.821341, 0.000217, 5.984875], [0.000159, 2.821717, 5.984875]]}}, {"material": "LaAl₀.₂₅Sc₀.₇₅O₃", "is_an_ordered_model_of_an_alloy": true, "strains_along_the_cell_vectors_in_the_plane_percent": [0.05, 0.05], "principal_strains_in_the_plane_percent": [0.05, 0.05], "strain_along_the_growth_percent": 0.19, "mean_bonds_A": {"Al–O": 1.955, "Sc–O": 2.089}, "mean_B_O_B_angles_degrees": {"in the plane": 152.9, "across the plane": 152.2}, "electronic_permittivity_r2scan": 4.59, "share_of_exact_exchange": 0.218, "orbitals_of_the_edges_r2scan": {"valence": {"O 2p": 0.973, "La 5p": 0.009, "La 5d": 0.009}, "conduction": {"O 2p": 0.034, "Sc 3d": 0.549, "La 5d": 0.137, "La 4f": 0.278}}, "gap_eV": {"r²SCAN": 4.539, "HSE06": 5.858, "dielectric-dependent hybrid": 6.284, "that hybrid with spin–orbit coupling": 6.283}, "structure_before_relaxing_A": {"symbols": ["O", "O", "O", "O", "O", "O", "O", "O", "O", "O", "O", "O", "Al", "Sc", "Sc", "Sc", "La", "La", "La", "La"], "cell": [[5.643, 0.0, 0.0], [0.0, 5.643, 0.0], [0.0, 0.0, 7.974455]], "positions": [[1.269675, 1.551825, -0.19934], [4.091175, 1.269675, 0.19934], [1.551825, 4.373325, -0.19934], [4.373325, 4.091175, 0.19934], [0.28218, 0.0, 1.993614], [2.53932, 2.8215, 1.993614], [1.269675, 1.551825, 4.186568], [4.091175, 1.269675, 3.787887], [1.551825, 4.373325, 4.186568], [4.373325, 4.091175, 3.787887], [-0.28218, 0.0, 5.980841], [3.10368, 2.8215, 5.980841], [0.0, 0.0, 0.0], [2.8215, 2.8215, 0.0], [0.0, 0.0, 3.987228], [2.8215, 2.8215, 3.987228], [2.8215, 0.0, 1.993614], [0.0, 2.8215, 1.993614], [2.8215, 0.0, 5.980841], [0.0, 2.8215, 5.980841]]}, "structure_after_relaxing_A": {"symbols": ["O", "O", "O", "O", "O", "O", "O", "O", "O", "O", "O", "O", "Al", "Sc", "Sc", "Sc", "La", "La", "La", "La"], "cell": [[5.643, 0.0, 0.0], [0.0, 5.643, 0.0], [0.018264, 0.004379, 7.992358]], "positions": [[1.213112, 1.518129, 7.652735], [4.147258, 1.197179, 0.344762], [1.514007, 4.4502, 7.647595], [4.448152, 4.12925, 0.339622], [0.473414, 0.109011, 1.898448], [2.337037, 2.953536, 1.986956], [1.129758, 1.702002, 4.36009], [3.955409, 1.119134, 3.61076], [1.705855, 4.528245, 4.381598], [4.531507, 3.945377, 3.632268], [5.187851, -0.104632, 6.09391], [3.324227, 2.693843, 6.005402], [-0.0, 0.0, -0.0], [2.8215, 2.8215, 0.0], [0.009132, 0.002189, 3.996179], [2.830632, 2.823689, 3.996179], [2.865779, -0.173283, 1.949514], [-0.03225, 2.625654, 1.948494], [2.795485, 0.177662, 6.042843], [0.050514, 3.021725, 6.043863]]}}], "superlattice": {"thicknesses_A": {"KTaO₃": 21.9, "LaAl₀.₂₅Sc₀.₇₅O₃": 26.0}, "atoms_held": [1, 3, 6, 8, 11, 14, 17, 20, 23, 26, 29, 31, 34, 36, 39, 42, 45, 48, 51, 53, 56, 59, 63, 66, 70, 73, 76, 79, 82, 85, 89, 92, 95, 98, 102, 105, 108, 111, 115, 118], "structure_before_relaxing_A": {"symbols": ["O", "O", "O", "O", "O", "O", "O", "O", "O", "O", "O", "O", "O", "O", "O", "O", "O", "O", "O", "O", "O", "O", "O", "O", "O", "O", "O", "O", "O", "O", "O", "O", "O", "Ta", "Ta", "Ta", "Ta", "Ta", "Ta", "Ta", "Ta", "Ta", "Ta", "Ta", "K", "K", "K", "K", "K", "K", "K", "K", "K", "K", "K", "O", "O", "O", "O", "O", "O", "O", "O", "O", "O", "O", "O", "O", "O", "O", "O", "O", "O", "O", "O", "O", "O", "O", "O", "O", "O", "O", "O", "O", "O", "O", "O", "O", "O", "O", "O", "O", "O", "O", "Al", "Al", "Al", "Sc", "Sc", "Sc", "Sc", "Sc", "Sc", "Sc", "Sc", "Sc", "Sc", "La", "La", "La", "La", "La", "La", "La", "La", "La", "La", "La", "La", "La"], "cell": [[5.643, 0.0, 0.0], [0.0, 5.643, 0.0], [0.059358, 0.014232, 47.919704]], "positions": [[1.4699, 1.425216, 47.919182], [1.410542, 1.410984, 7.979311], [1.410542, 1.410984, 15.959144], [4.232042, 1.410516, 7.980355], [4.232042, 1.410516, 15.960188], [1.470316, 4.246716, 47.919182], [1.410958, 4.232484, 7.979311], [1.410958, 4.232484, 15.959144], [4.232458, 4.232016, 7.980355], [4.232458, 4.232016, 15.960188], [5.643791, 5.642948, 1.994958], [5.643791, 5.642948, 9.974791], [5.643791, 5.642948, 17.954624], [2.820709, 2.821448, 1.994958], [2.820709, 2.821448, 9.974791], [2.820709, 2.821448, 17.954624], [1.410542, 1.410984, 3.990439], [1.410542, 1.410984, 11.970272], [1.410542, 1.410984, 19.950105], [4.232042, 1.410516, 3.989395], [4.232042, 1.410516, 11.969228], [4.232042, 1.410516, 19.949061], [1.410958, 4.232484, 3.990439], [1.410958, 4.232484, 11.970272], [1.410958, 4.232484, 19.950105], [4.232458, 4.232016, 3.989395], [4.232458, 4.232016, 11.969228], [4.232458, 4.232016, 19.949061], [5.642209, 5.643052, 5.984875], [5.642209, 5.643052, 13.964708], [2.822291, 2.821552, 5.984875], [2.822291, 2.821552, 13.964708], [2.822291, 2.821552, 21.944541], [-0.0, -0.0, -0.0], [5.643, 5.643, 7.979833], [5.643, 5.643, 15.959666], [2.8215, 2.8215, 7.979833], [2.8215, 2.8215, 15.959666], [5.643, 5.643, 3.989917], [5.643, 5.643, 11.96975], [5.643, 5.643, 19.949583], [2.8215, 2.8215, 3.989917], [2.8215, 2.8215, 11.96975], [2.8215, 2.8215, 19.949583], [2.821659, 5.642783, 1.994958], [2.821659, 5.642783, 9.974791], [2.821659, 5.642783, 17.954624], [5.642841, 2.821283, 1.994958], [5.642841, 2.821283, 9.974791], [5.642841, 2.821283, 17.954624], [2.821341, 5.643217, 5.984875], [2.821341, 5.643217, 13.964708], [5.643159, 2.821717, 5.984875], [5.643159, 2.821717, 13.964708], [5.643159, 2.821717, 21.944541], [1.199414, 1.514845, 23.603007], [1.217678, 1.519224, 31.595365], [1.235942, 1.523603, 39.587723], [4.151824, 1.198274, 24.287392], [4.170088, 1.202653, 32.27975], [4.188352, 1.207032, 40.272108], [4.147258, 1.197179, 0.344762], [1.500309, 4.446916, 23.597867], [1.518573, 4.451295, 31.590225], [1.536837, 4.455674, 39.582583], [4.452718, 4.130345, 24.282252], [4.470982, 4.134724, 32.27461], [4.489246, 4.139103, 40.266968], [4.448152, 4.12925, 0.339622], [0.47798, 0.110106, 25.841078], [0.496244, 0.114485, 33.833436], [0.514508, 0.118864, 41.825794], [2.341603, 2.954631, 25.929586], [2.359867, 2.95901, 33.921944], [2.378131, 2.963389, 41.914302], [1.134324, 1.703097, 28.30272], [1.152588, 1.707476, 36.295078], [1.170852, 1.711855, 44.287436], [3.959975, 1.120229, 27.55339], [3.978239, 1.124608, 35.545748], [3.996503, 1.128987, 43.538106], [1.710421, 4.52934, 28.324228], [1.728685, 4.533719, 36.316586], [1.746949, 4.538098, 44.308944], [4.536073, 3.946472, 27.574898], [4.554337, 3.950851, 35.567256], [4.572601, 3.95523, 43.559614], [5.174153, 5.535084, 22.044182], [5.192417, 5.539463, 30.03654], [5.210681, 5.543842, 38.028898], [5.228945, 5.548221, 46.021256], [3.328793, 2.694938, 29.948032], [3.347057, 2.699317, 37.94039], [3.365321, 2.703696, 45.932748], [5.647566, 5.644095, 23.94263], [5.66583, 5.648474, 31.934988], [5.684094, 5.652853, 39.927346], [2.826066, 2.822595, 23.94263], [2.84433, 2.826974, 31.934988], [2.862594, 2.831353, 39.927346], [2.8215, 2.8215, 0.0], [5.656698, 5.646284, 27.938809], [5.674962, 5.650663, 35.931167], [5.693226, 5.655042, 43.923525], [2.835198, 2.824784, 27.938809], [2.853462, 2.829163, 35.931167], [2.871726, 2.833542, 43.923525], [2.870345, 5.470812, 25.892144], [2.888609, 5.475191, 33.884502], [2.906873, 5.47957, 41.87686], [5.615316, 2.626749, 25.891124], [5.63358, 2.631128, 33.883482], [5.651844, 2.635507, 41.87584], [2.781787, 0.174378, 21.993115], [2.800051, 0.178757, 29.985473], [2.818315, 0.183136, 37.977831], [2.836579, 0.187515, 45.970189], [0.05508, 3.02282, 29.986493], [0.073344, 3.027199, 37.978851], [0.091608, 3.031578, 45.971209]]}, "structure_after_relaxing_A": {"symbols": ["O", "O", "O", "O", "O", "O", "O", "O", "O", "O", "O", "O", "O", "O", "O", "O", "O", "O", "O", "O", "O", "O", "O", "O", "O", "O", "O", "O", "O", "O", "O", "O", "O", "Ta", "Ta", "Ta", "Ta", "Ta", "Ta", "Ta", "Ta", "Ta", "Ta", "Ta", "K", "K", "K", "K", "K", "K", "K", "K", "K", "K", "K", "O", "O", "O", "O", "O", "O", "O", "O", "O", "O", "O", "O", "O", "O", "O", "O", "O", "O", "O", "O", "O", "O", "O", "O", "O", "O", "O", "O", "O", "O", "O", "O", "O", "O", "O", "O", "O", "O", "O", "Al", "Al", "Al", "Sc", "Sc", "Sc", "Sc", "Sc", "Sc", "Sc", "Sc", "Sc", "Sc", "La", "La", "La", "La", "La", "La", "La", "La", "La", "La", "La", "La", "La"], "cell": [[5.643, 0.0, 0.0], [0.0, 5.643, 0.0], [0.059358, 0.014232, 47.919704]], "positions": [[1.345972, 1.466501, 47.518279], [1.410542, 1.410984, 7.979311], [1.40742, 1.40993, 15.948578], [4.232042, 1.410516, 7.980355], [4.228718, 1.41073, 15.98008], [1.494969, 4.381339, 47.50685], [1.410958, 4.232484, 7.979311], [1.407921, 4.229499, 15.947174], [4.232458, 4.232016, 7.980355], [4.228435, 4.228627, 15.979444], [5.776908, 5.647729, 1.976938], [5.643791, 5.642948, 9.974791], [5.688941, 5.635833, 17.966398], [2.711579, 2.830769, 2.077452], [2.820709, 2.821448, 9.974791], [2.757435, 2.817742, 17.953712], [1.40721, 1.402957, 4.047946], [1.410542, 1.410984, 11.970272], [1.447548, 1.359271, 20.090423], [4.244054, 1.406043, 3.969966], [4.232042, 1.410516, 11.969228], [4.219765, 1.390355, 19.889632], [1.404655, 4.242024, 4.050506], [1.410958, 4.232484, 11.970272], [1.441512, 4.261677, 20.093539], [4.243181, 4.243375, 3.971533], [4.232458, 4.232016, 11.969228], [4.211773, 4.246196, 19.904596], [5.624774, 5.645027, 5.993313], [5.642209, 5.643052, 13.964708], [2.837564, 2.822611, 6.01055], [2.822291, 2.821552, 13.964708], [2.989855, 2.779353, 21.860599], [-0.04624, 0.025187, 0.05111], [5.643, 5.643, 7.979833], [5.64831, 5.640838, 15.973032], [2.8215, 2.8215, 7.979833], [2.818655, 2.819602, 15.946662], [5.65653, 5.640701, 4.038331], [5.643, 5.643, 11.96975], [5.620455, 5.650915, 20.005207], [2.815567, 2.819159, 3.979018], [2.8215, 2.8215, 11.96975], [2.833136, 2.831647, 19.944705], [2.838558, 5.641618, 2.031497], [2.821659, 5.642783, 9.974791], [2.817103, 5.642551, 17.938851], [5.617264, 2.820751, 2.029377], [5.642841, 2.821283, 9.974791], [5.640595, 2.82012, 17.949371], [2.826911, 5.643131, 5.999956], [2.821341, 5.643217, 13.964708], [5.64006, 2.821441, 5.999604], [5.643159, 2.821717, 13.964708], [5.664883, 2.831387, 22.052436], [1.428828, 1.316288, 23.751008], [1.217678, 1.519224, 31.595365], [1.239344, 1.519358, 39.579046], [4.260406, 1.256435, 24.16479], [4.170088, 1.202653, 32.27975], [4.189993, 1.214837, 40.25329], [4.191627, 1.312817, 0.031838], [1.50918, 4.405132, 23.711432], [1.518573, 4.451295, 31.590225], [1.529155, 4.450497, 39.571068], [4.370402, 4.25674, 24.199355], [4.470982, 4.134724, 32.27461], [4.477943, 4.146401, 40.249642], [4.352255, 4.190836, 0.011388], [0.424246, 0.083744, 25.86994], [0.496244, 0.114485, 33.833436], [0.497202, 0.109575, 41.780616], [2.384647, 2.948509, 25.923033], [2.359867, 2.95901, 33.921944], [2.381406, 2.967021, 41.883328], [1.126905, 1.721776, 28.275299], [1.152588, 1.707476, 36.295078], [1.12727, 1.745502, 44.192011], [3.93378, 1.099688, 27.568977], [3.978239, 1.124608, 35.545748], [3.970803, 1.107241, 43.529931], [1.731593, 4.549561, 28.300718], [1.728685, 4.533719, 36.316586], [1.789308, 4.586095, 44.2073], [4.58011, 3.910564, 27.572712], [4.554337, 3.950851, 35.567256], [4.599407, 3.921744, 43.564715], [5.408835, 5.639741, 21.934833], [5.195766, 5.540473, 30.034937], [5.210681, 5.543842, 38.028898], [5.295002, 5.593096, 45.889946], [3.326326, 2.702505, 29.945975], [3.347057, 2.699317, 37.94039], [3.284056, 2.714028, 45.881813], [5.713461, 5.621692, 23.982509], [5.66583, 5.648474, 31.934988], [5.677213, 5.654086, 39.901837], [2.831611, 2.810292, 23.935849], [2.84433, 2.826974, 31.934988], [2.862776, 2.832411, 39.908551], [2.810665, 2.857541, 0.034674], [5.648771, 5.656521, 27.935622], [5.674962, 5.650663, 35.931167], [5.708012, 5.646663, 43.833581], [2.849077, 2.834682, 27.933005], [2.853462, 2.829163, 35.931167], [2.852795, 2.83479, 43.885316], [2.843976, 5.518414, 25.869264], [2.888609, 5.475191, 33.884502], [2.89538, 5.480817, 41.843383], [5.64434, 2.683558, 25.837079], [5.63358, 2.631128, 33.883482], [5.655206, 2.6396, 41.842392], [2.818206, 0.041048, 22.18925], [2.799952, 0.184362, 29.976602], [2.818315, 0.183136, 37.977831], [2.869385, 0.174833, 45.9004], [0.058529, 3.02619, 29.971402], [0.073344, 3.027199, 37.978851], [0.017202, 2.970339, 45.901404]]}}, "run_times": ["r²SCAN relaxation of a strained layer in the DFT code, 4 runs (20 atoms): 20 to 57 s each on 16 vCPUs (AMD EPYC, Intel Xeon).", "r²SCAN bands and permittivity of a strained layer in the DFT code, 2 runs (20 atoms): 50 to 105 s each on 16 vCPUs (AMD EPYC).", "r²SCAN, HSE06, dielectric-dependent hybrid and spin–orbit levels of a strained layer in the DFT code, 2 runs (20 atoms): 105 to 242 s each on 16 vCPUs (AMD EPYC, Intel Xeon).", "r²SCAN relaxation of the superlattice (120 atoms): 250 s on 16 vCPUs (AMD EPYC)."]}